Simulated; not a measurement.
{"formula": "Sr10Al2ClF25", "space_group": "Fd-3m", "property": "spin–orbit splittings at the band edges", "method": {"name": "r²SCAN with spin–orbit coupling", "program": "dft", "known_error": "In our tests on 11 semiconductors with no atom heavier than tellurium, r²SCAN's split-off energies were typically 5% under the measured ones (in Carrier and Wei, arXiv:cond-mat/0403409), while its gaps are usually too narrow, and its spin splittings have had only one test against measurement (Sakano et al., arXiv:1205.3005)."}, "notes": ["The bands, and so the gap, were made self-consistent with spin–orbit coupling, with no atom moved.", "The crystal has an inversion, which with time reversal keeps every level twofold, so no band's spins are split.", "Coordinates of k are in the reciprocal axes of the conventional cell.", "The remaining notes are on the crystal's structure and ground state.", "The gap of a halide in r²SCAN is typically 25 to 35% too narrow, by our tests."], "structure": {"origin_choice": 2, "cell": {"a": 16.38}, "sites": [["Sr", "32e", 0.2104, 0.2104, 0.2104], ["Sr", "48f", 0.4303, 0.125, 0.125], ["Al", "16c", 0, 0, 0], ["Cl", "8b", 0.375, 0.375, 0.375], ["F", "8a", 0.125, 0.125, 0.125], ["F", "96g", 0.0219, 0.0219, 0.3573], ["F", "96g", 0.0723, 0.0723, 0.9625]], "relaxed_in": "r²SCAN", "starting_structure": "a measured one from the Crystallography Open Database"}, "values": {"r²SCAN_gap_without_the_coupling_eV": 7.41, "r²SCAN_gap_with_the_coupling_eV": 7.38, "valence_top_at": "near k = (0.83, 0.5, 0.17)", "conduction_bottom_at": "Γ", "valence_spin_splitting_meV": 0, "valence_spin_splitting_coefficient_α_eV_Å": 0, "conduction_spin_splitting_meV": 0, "conduction_spin_splitting_coefficient_α_eV_Å": 0}, "ground_state": {"method": "r²SCAN", "program": "dft", "energy_above_hull_meV_per_atom": 0, "magnetic_order": "none"}, "notes_on_the_results": {"notes": ["Without the coupling, neither edge is a threefold level that lies clear of the other bands, so no split-off energy is given."]}, "run_times": {"this_property": ["r²SCAN+SOC single point with band energies (76 atoms, 2×2×2 k-mesh, with a search for the band edges over many further k-points): 2.2 min on 16 vCPUs (Intel Xeon)."]}}